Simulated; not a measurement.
{"title": "The residual resistivity of Ru (hcp) with P on sites of Ru, 3.1 for each 100 of all its sites", "composition, at.%": {"Ru": 96.9, "P": 3.1}, "the perfect crystal": "Ru (hcp), P6_3/mmc (194)", "series": ["The residual resistivity of Ru (hcp) with P on sites of Ru", "The residual resistivity of Ru (hcp) with defects, about 3 for each 100 of all the crystal's sites", "The residual resistivity of metals with P on sites of the host, about 3 for each 100 of all the crystal's sites"], "method": "The Kubo–Greenwood formula, summed by our own script on the levels and velocities of plane-wave PAW DFT in VASP 6.6.1, in r²SCAN, PBEsol and LDA, all on structures that PBEsol relaxed at 400 eV on 2×2×2 k-points. Each method has one self-consistent run on each cell, on 8 other inequivalent k-points, at 400 eV, with a Gaussian smearing of 0.1 eV and the PBE PAW datasets P and Ru. The runs have no spin, and no moments were tried. A periodic cell conducts perfectly by itself, so each one's conductivity, as a mean over directions, was summed with an added scattering rate η of 0.1 to 0.5 eV (a Lorentzian's half width), and fitted to 1/(ρ + aη) + cη. The result is the cells' mean ρ, and the extrapolation is our own. The atoms are at rest, so it leaves out phonons, as well as grain boundaries, surfaces, spin–orbit coupling and localisation beyond the cell.", "structures found by": "Three supercells of different shapes each had 192 Ru sites. In each, 6 random Ru atoms were replaced by P. Each cell was shaken and relaxed on the learned potential PET-MAD, and PBEsol then relaxed its atoms and its cell. The disorder is frozen in, and wasn't annealed. We didn't calculate whether the crystal would hold so much, or would hold it in this form, so a real film may instead have other defects, clusters or a second phase.", "our tests": "We compared about 680 of our results with about 3 defects for each 100 sites, in PBEsol, with the dilute limit by another method and program, which they needn't match exactly. In hosts with ample carriers, about 530 defects with no spin gave a median of 0.99 times that limit, with four fifths between 0.78 and 1.22 times, and all between 0.3 and 2.5. Another 70 weak scatterers, whose limit is under 5 µΩ·cm, gave 0.8 to 2.3 times, and 34 that were run with spin 0.2 to 1.9. In semimetals and other hosts with few carriers, 46 gave 0.1 to 3.3 times. That leaves out the cases that we call unresolved and ten whose guests lay in another place, and no larger amount was compared. The functionals share these errors, so their spread is no bound on them.", "lab check": "This method narrowly passed its lab check on crystals. r²SCAN (or PBEsol, for three with moments) was off by a factor of 1.32 on average, where our limit for passing is 1.35, against the measured residual resistivities of 21 crystals with 2 to 26% of vacancies or solutes. It gave 0.6 to 1.3 times the measured value, but 3.5 times for one nitride whose perfect crystal is unstable. It put in the right order all ten pairs that differ only in amount, and whose measured values differ by over 20%. None had interstitials or exchanged atoms, and none was of NiAl, TiN, Ru, Mo, Rh or Ir.", "results": {"r²SCAN": {"the residual resistivity, in µΩ·cm": 25.6, "the same from each cell alone, µΩ·cm": [23.6, 26.1, 27.0], "the same from η of 0.2 to 0.6 eV, µΩ·cm": 26.4, "the same for the perfect crystal, which should give zero, µΩ·cm": 0.3, "states at the Fermi level, per eV and atom": 0.76, "the perfect crystal's states there": 0.83}, "PBEsol": {"the residual resistivity, in µΩ·cm": 25.7, "the same from each cell alone, µΩ·cm": [23.8, 26.3, 26.9], "the same from η of 0.2 to 0.6 eV, µΩ·cm": 26.5, "the same for the perfect crystal, which should give zero, µΩ·cm": 0.3, "states at the Fermi level, per eV and atom": 0.79, "the perfect crystal's states there": 0.85}, "LDA": {"the residual resistivity, in µΩ·cm": 25.3, "the same from each cell alone, µΩ·cm": [23.4, 25.8, 26.6], "the same from η of 0.2 to 0.6 eV, µΩ·cm": 26.1, "the same for the perfect crystal, which should give zero, µΩ·cm": 0.3, "states at the Fermi level, per eV and atom": 0.79, "the perfect crystal's states there": 0.86}}, "the methods' range, as % of their mean": 2, "the resistivity over the number of defects for each 100 of all the sites, µΩ·cm": {"r²SCAN": 8.2, "PBEsol": 8.2, "LDA": 8.1}, "each element's rough share of the states at the Fermi level within the atoms' spheres, in r²SCAN, %": {"Ru": 100, "P": 0}, "the relaxed cells, in PBEsol": {"density, g/cm³": 12.4, "the perfect crystal's density, g/cm³": 12.7, "swelling over the perfect crystal with as many sites, % by volume (unsure by 0.5 points or more)": -0.3, "the largest principal strain of any cell against the perfect crystal, at equal volumes, % (unsure by up to 2 points)": 0.2, "rms move of the atoms from their sites, Å": 0.04, "shortest and typical distance from an atom of the first element to the nearest of the second, Å": {"P–P": [2.98, 3.82], "P–Ru": [2.44, 2.54], "Ru–Ru": [2.58, 2.61]}}, "the first cell": {"vectors, Å": [[5.37, -9.301, -8.471], [10.738, 0.004, 8.464], [-5.368, -9.289, 8.458]], "atoms, Å": [["P", 0.01, -7.77, 1.07], ["P", 6.72, -8.35, -0.9], ["P", 6.7, -10.27, -3.34], ["P", 5.33, -1.54, 3.11], ["P", 8.1, -3.09, 5.31], ["P", 1.35, -3.84, -1.05], ["Ru", 1.35, -14.72, 1.06], ["Ru", 2.69, -15.51, 3.17], ["Ru", 0.0, -12.4, 1.05], ["Ru", 1.35, -13.17, 3.17], ["Ru", 0.01, -12.39, 5.28], ["Ru", 1.33, -13.16, 7.4], ["Ru", -1.33, -10.07, 5.28], ["Ru", 0.0, -10.84, 7.42], ["Ru", -2.68, -7.73, 5.28], ["Ru", -1.35, -8.53, 7.4], ["Ru", 2.69, -17.04, 1.04], ["Ru", 4.03, -17.78, 3.17], ["Ru", 4.02, -14.74, 5.28], ["Ru", 5.37, -15.49, 7.4], ["Ru", 2.67, -12.38, 1.05], ["Ru", 4.03, -13.17, 3.16], ["Ru", 2.68, -12.39, 5.3], ["Ru", 4.03, -13.18, 7.39], ["Ru", 1.33, -10.08, 1.06], ["Ru", 2.69, -10.84, 3.17], ["Ru", 1.34, -10.07, 5.29], ["Ru", 2.69, -10.84, 7.41], ["Ru", 1.34, -10.07, 9.53], ["Ru", 2.71, -10.86, 11.64], ["Ru", 1.33, -8.52, 3.18], ["Ru", -0.01, -7.75, 5.28], ["Ru", 1.34, -8.51, 7.4], ["Ru", 0.0, -7.73, 9.5], ["Ru", 1.34, -8.49, 11.63], ["Ru", -1.34, -5.41, 5.28], ["Ru", 0.0, -6.19, 7.4], ["Ru", 4.02, -14.71, 1.04], ["Ru", 5.37, -15.48, 3.17], ["Ru", 2.68, -12.4, -3.2], ["Ru", 4.03, -13.14, -1.06], ["Ru", 6.72, -14.71, 5.28], ["Ru", 8.06, -15.49, 7.4], ["Ru", 5.37, -12.38, 1.04], ["Ru", 6.71, -13.16, 3.15], ["Ru", 5.37, -12.39, 5.28], ["Ru", 6.72, -13.16, 7.41], ["Ru", 5.37, -12.39, 9.51], ["Ru", 6.72, -13.16, 11.65], ["Ru", 3.99, -10.06, -3.19], ["Ru", 5.39, -10.8, -1.1], ["Ru", 4.03, -10.07, 1.04], ["Ru", 5.37, -10.84, 3.17], ["Ru", 4.03, -10.07, 5.28], ["Ru", 5.37, -10.84, 7.41], ["Ru", 4.03, -10.06, 9.52], ["Ru", 5.35, -10.84, 11.63], ["Ru", 2.68, -7.75, -3.19], ["Ru", 3.98, -8.51, -1.06], ["Ru", 2.68, -7.73, 1.07], ["Ru", 4.02, -8.53, 3.18], ["Ru", 2.68, -7.74, 5.29], ["Ru", 4.03, -8.51, 7.41], ["Ru", 2.69, -7.73, 9.51], ["Ru", 4.03, -8.51, 11.63], ["Ru", 8.06, -17.04, 5.28], ["Ru", 9.41, -17.82, 7.4], ["Ru", 1.36, -5.4, 1.04], ["Ru", 2.69, -6.18, 3.17], ["Ru", 1.34, -5.42, 5.29], ["Ru", 2.68, -6.19, 7.4], ["Ru", 6.71, -14.71, 1.04], ["Ru", 8.04, -15.5, 3.16], ["Ru", 0.0, -3.11, 1.05], ["Ru", 1.34, -3.88, 3.14], ["Ru", 5.37, -12.42, -3.19], ["Ru", 6.71, -13.16, -1.07], ["Ru", 9.4, -14.72, 9.52], ["Ru", 0.01, -15.5, 3.17], ["Ru", 8.06, -12.39, 5.28], ["Ru", 9.4, -13.17, 7.39], ["Ru", 8.07, -12.37, 9.52], ["Ru", -1.34, -13.17, 3.18], ["Ru", 6.71, -10.06, 1.05], ["Ru", 8.06, -10.84, 3.17], ["Ru", 6.71, -10.07, 5.28], ["Ru", 8.06, -10.84, 7.4], ["Ru", 6.71, -10.07, 9.53], ["Ru", 8.06, -10.84, 11.64], ["Ru", 6.71, -10.06, 13.75], ["Ru", -2.68, -10.83, 7.4], ["Ru", 5.39, -7.8, -3.16], ["Ru", 5.34, -7.74, 1.08], ["Ru", 6.71, -8.52, 3.16], ["Ru", 5.37, -7.73, 5.29], ["Ru", 6.71, -8.52, 7.39], ["Ru", 5.39, -7.74, 9.52], ["Ru", 6.71, -8.52, 11.63], ["Ru", 5.36, -7.75, 13.75], ["Ru", -4.02, -8.51, 7.41], ["Ru", 4.05, -5.46, -3.18], ["Ru", 5.38, -6.19, -1.06], ["Ru", 4.03, -5.42, 1.06], ["Ru", 5.37, -6.19, 3.18], ["Ru", 4.02, -5.4, 5.29], ["Ru", 5.36, -6.19, 7.4], ["Ru", 4.02, -5.41, 9.51], ["Ru", 5.37, -6.19, 11.64], ["Ru", 9.39, -14.71, 5.28], ["Ru", 10.74, -15.49, 7.4], ["Ru", -2.7, -12.4, 5.3], ["Ru", 4.06, -3.9, -1.07], ["Ru", 2.67, -3.13, 1.03], ["Ru", 4.01, -3.88, 3.17], ["Ru", 2.7, -3.12, 5.28], ["Ru", 4.01, -3.84, 7.4], ["Ru", 8.05, -12.38, 1.04], ["Ru", 9.39, -13.16, 3.16], ["Ru", 1.35, -0.77, 1.07], ["Ru", 2.69, -1.57, 3.16], ["Ru", 8.03, -10.8, -1.09], ["Ru", 0.0, -17.05, 1.05], ["Ru", 6.72, -8.54, -5.29], ["Ru", 10.73, -12.39, 5.28], ["Ru", 1.34, -13.17, -1.07], ["Ru", 9.39, -10.08, 1.03], ["Ru", 10.74, -10.84, 3.16], ["Ru", 9.4, -10.07, 5.28], ["Ru", 10.74, -10.85, 7.4], ["Ru", 9.4, -10.08, 9.51], ["Ru", 0.0, -10.85, 3.18], ["Ru", 8.03, -7.78, -3.15], ["Ru", 9.43, -8.53, -1.06], ["Ru", 8.06, -7.73, 1.07], ["Ru", 9.4, -8.53, 3.17], ["Ru", 8.06, -7.75, 5.28], ["Ru", 9.41, -8.49, 7.41], ["Ru", 8.03, -7.73, 9.52], ["Ru", -1.34, -8.51, 3.16], ["Ru", 1.35, -14.72, 5.27], ["Ru", 8.06, -6.17, -1.05], ["Ru", 6.72, -5.42, 1.07], ["Ru", 8.05, -6.18, 3.18], ["Ru", 6.71, -5.44, 5.28], ["Ru", 8.05, -6.2, 7.4], ["Ru", 6.7, -5.41, 9.52], ["Ru", 8.04, -6.19, 11.63], ["Ru", 12.08, -14.72, 5.28], ["Ru", 2.69, -15.48, -1.08], ["Ru", 5.38, -3.08, 1.07], ["Ru", 6.75, -3.88, 3.18], ["Ru", 5.35, -3.07, 5.28], ["Ru", 6.73, -3.86, 7.38], ["Ru", 10.74, -12.39, 1.04], ["Ru", 12.07, -13.17, 3.16], ["Ru", -1.33, -10.06, 9.51], ["Ru", 9.43, -10.06, -3.2], ["Ru", 10.74, -10.84, -1.09], ["Ru", 12.1, -10.07, 5.28], ["Ru", 2.68, -10.85, -1.06], ["Ru", 10.74, -7.75, 1.06], ["Ru", 12.08, -8.52, 3.17], ["Ru", 10.73, -7.73, 5.31], ["Ru", 1.35, -8.51, -1.07], ["Ru", 9.4, -5.42, 1.06], ["Ru", 10.74, -6.2, 3.17], ["Ru", 9.39, -5.44, 5.29], ["Ru", 10.72, -6.21, 7.42], ["Ru", 9.37, -5.42, 9.52], ["Ru", 0.0, -6.21, 3.16], ["Ru", 2.7, -12.39, 9.53], ["Ru", 9.4, -3.87, 3.17], ["Ru", 9.37, -3.88, 7.39], ["Ru", 8.06, -3.11, 9.49], ["Ru", -1.35, -3.87, 3.16], ["Ru", 6.66, -0.76, 5.28], ["Ru", 8.05, -1.55, 7.4], ["Ru", 12.08, -10.07, 1.05], ["Ru", 13.42, -10.85, 3.15], ["Ru", 5.39, -17.04, 5.28], ["Ru", 12.07, -8.52, -1.07], ["Ru", 13.43, -7.75, 1.05], ["Ru", 4.03, -8.52, -5.29], ["Ru", 6.72, -14.71, 9.52], ["Ru", 13.42, -6.2, 3.18], ["Ru", 12.08, -5.41, 5.29], ["Ru", 2.71, -6.2, -1.06], ["Ru", 10.76, -3.09, 5.31], ["Ru", 4.04, -10.06, 13.75], ["Ru", 10.74, -1.53, 7.41], ["Ru", 14.76, -10.07, 1.05], ["Ru", 5.38, -10.86, -5.32]]}, "run_times": ["relaxations with the learned potential PET-MAD, and not DFT, 4 runs (192 atoms): 33 to 40 s each on 4 vCPUs (AMD EPYC).", "PBEsol relaxation, in VASP, 4 runs (192 atoms): 1,174 to 3,392 s each on 32 vCPUs (AMD EPYC).", "r²SCAN single point with optical matrix elements, in VASP, 6 runs (192 atoms): 1,785 to 3,545 s each on 32 vCPUs (AMD EPYC, Intel Xeon).", "PBEsol single point with optical matrix elements, in VASP, 6 runs (192 atoms): 1,512 to 2,577 s each on 32 vCPUs (AMD EPYC).", "LDA single point with optical matrix elements, in VASP, 6 runs (192 atoms): 1,813 to 3,692 s each on 32 vCPUs (AMD EPYC, Intel Xeon)."]}